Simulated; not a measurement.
{"formula": "Cs2VF6", "space_group": "Immm", "property": "refractive index and optical absorption", "method": {"name": "r²SCAN+U by independent particles, moved to HSE06's gap, without excitons, local fields, phonons or spin–orbit coupling", "program": "dft", "known_error": "We have no test on magnets, and in our tests on 54 other crystals with direct gaps over 1.2 eV, it missed the refractive index measured below the gap by 3% on average."}, "notes": ["The onsets share the error of HSE06's gap. In our tests on 44 magnetic insulators of 3d metals, HSE06 missed the measured gap, mostly an edge of absorption, by 0.7 eV on average, and was usually too wide.", "Coordinates of k are in the reciprocal axes of the conventional cell.", "The remaining notes are on the crystal's structure and ground state.", "In our tests on five chlorides and bromides, the gap in r²SCAN with a U was up to 1.5 eV too narrow. We have tested no fluoride, whose gap may be several eV too narrow.", "r²SCAN+U can choose the wrong magnetic order, or give one to a crystal that really has none.", "A U can give moments to a compound with one d electron that really has none, as it does the metal SrVO₃, and VO₂, whose ions really pair.", "With a U, an order of the d orbitals can distort a crystal far more than it really does."], "caution": "Some of these results are doubtful; see the notes after them.", "values": {"refractive_index_at_long_wavelengths": 1.51, "electronic_permittivity": 2.28, "refractive_index_at_589_nm": 1.52, "refractive_index_at_589_nm_by_polarisation": {"along a": 1.53, "along b": 1.53, "along c": 1.51}, "birefringence_at_long_wavelengths": 0.014, "birefringence_at_589_nm": 0.015, "abbe_number": 55, "onset_of_direct_absorption_at_1_per_μm_eV": 6.27, "onset_above_band_gap_eV": 2.95, "onset_of_direct_absorption_at_10_per_μm_eV": 6.52, "direct_absorption_at_589_nm_per_μm": 0, "efficiency_of_an_ideal_solar_cell_0.5_μm_thick_by_direct_absorption_percent": 0.2}, "structure": {"cell": {"a": 6.29, "b": 6.319, "c": 9.144}, "sites": [["Cs", "4i", 0, 0, 0.2495], ["V", "2b", 0, 0.5, 0.5], ["F", "4j", 0.5, 0, 0.2045], ["F", "8n", 0.2962, 0.2089, 0]], "relaxed_in": "r²SCAN+U (U = 1 eV on V)", "starting_structure": "a calculated one from the Materials Cloud three-dimensional crystals database, as copied in the data set Massive Atomic Diversity"}, "ground_state": {"method": "r²SCAN+U", "program": "dft", "energy_above_hull_meV_per_atom": 0, "magnetic_order": "ferromagnetic", "kind_of_order_is_decided_in_this_method": false}, "notes_on_the_results": {"notes": ["Every transition is moved up by 1.90 eV, which makes the least direct gap 3.36 eV, as in HSE06. The band gap in HSE06 is 3.33 eV, and without phonons nothing is absorbed between the two.", "The transition across r²SCAN+U's least direct gap, at the zone-boundary point k = (0, 0, 1), is forbidden or nearly so: its Kane energy 2|p|²/m is under 0.01 eV. No transition at that point up to 3.0 eV higher has a mean Kane energy of 1 eV.", "Direct absorption that is under 1 per μm, but can still matter in a thick piece, begins at the least direct gap of 3.36 eV.", "Some polarisation reaches 1 per μm at 3.43 eV, but from 3.48 to 6.26 eV none does, and only at 6.50 eV do they all. By axis, it is first reached at 6.47 eV along a, 6.26 eV along b and 3.43 eV along c. In between, the strongest absorption falls back to 0.00 per μm, at 3.65 eV.", "Up to 10 eV, the mean ε₂, smoothed, has 5 peaks, of which the lowest in energy and the most prominent are 1.9 at 6.9 eV, 1.9 at 7.6 eV, 1.1 at 9.1 eV and 2.0 at 9.9 eV.", "The shift exceeds the gap that it corrects, so the strength of the absorption near the edge is uncertain. Where that absorption is strong, the index is uncertain too, even at long wavelengths. In a magnet one shift for all transitions is crude, and those within an ion's own shell, which colour many such crystals, are missing.", "A weaker band lies below the main absorption, and the onset at 1 per μm may be either's.", "The remaining notes are on the crystal's structure and ground state.", "The crystal's structure is within 0.1 Å of space group I4/mmm.", "The crystal's relaxation began in space group Fm-3m with 9 atoms in the primitive cell, and didn't keep that symmetry.", "The magnetic order is undecided, since the lowest states are too close to rank with confidence.", "The gap depends on the order: in r²SCAN+U and on the same k-points, another state, with opposed spins and no net moment, has a gap that is 0.08 eV wider."]}, "run_times": {"this_property": ["HSE06 single point with band energies (9 atoms, 48 k-points, bands at 3 k-points, spin-polarised): 22 s on 16 vCPUs (AMD EPYC).", "r²SCAN+U single point with independent-particle optics, 2 runs (9 atoms, 6×6×6 k-mesh, spin-polarised): 41 s (1 k-point for the optics, 19 empty bands) and 11 min (41 empty bands) on 4 vCPUs (AMD EPYC).", "Together these used 51 vCPU-minutes."]}}